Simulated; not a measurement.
{"formula": "Ca2InBr5", "space_group": "Cmcm", "property": "relaxed structure and formation energy", "method": {"name": "r²SCAN+rVV10", "program": "dft"}, "notes": ["The hull is built from a list of measured and predicted phases of these elements, in the same method. Most of those were relaxed by a learned potential and then loosely by DFT, which in a few left the potential's cell as it was.", "A label such as Br1 counts that element's sites, in the structure's order.", "The formation energy is relative to fcc Ca, fcc In and solid Br₂.", "Our list of phases has no other structure of this formula, so none was compared.", "The gap of a halide in r²SCAN+rVV10 is typically 25 to 35% too narrow, by our tests."], "values": {"formation_energy_eV_per_atom": -1.88, "energy_above_hull_meV_per_atom": 31, "cohesive_energy_eV_per_atom": 3.69, "band_gap_eV": 3.61, "gap_is_direct": false, "least_direct_gap_eV": 4.05, "density_g_per_cm3": 3.75, "volume_Å3_per_atom": 32.95, "magnetic_order": "none", "dimensions_of_bonding": 3, "is_polar": false, "nearest_neighbours_Å": {"Ca–Br": 2.83, "In–Br": 3.05}, "neighbours": {"Ca": "6 Br at 2.83 to 2.91 Å [CaBr₆ octahedron, angles 85 to 97°]", "In": "5 Br (1 at 3.05 and 4 at 3.38 Å) [2 more Br at 3.89 Å]", "Br1": "2 Ca at 2.89 Å and 1 In at 3.05 Å", "Br2": "2 Ca at 2.83 and 2.87 Å (95° apart) and 2 In at 3.38 Å", "Br3": "3 Ca (2 at 2.88 and 1 at 2.91 Å)"}, "lowest_mixture_of_other_formulas": [{"formula": "CaInBr3", "space_group": "Cmcm", "share_of_atoms": 0.625, "formation_energy_eV_per_atom": -1.678, "structure_is_from": "the Materials Project"}, {"formula": "CaBr2", "space_group": "R-3m", "share_of_atoms": 0.375, "formation_energy_eV_per_atom": -2.298, "structure_is_from": "Alexandria"}], "energy_above_that_mixture_meV_per_atom": 31}, "structure": {"cell": {"a": 5.731, "b": 12.981, "c": 14.174}, "sites": [["Ca", "8f", 0, 0.1477, 0.0601], ["In", "4c", 0, 0.4646, 0.25], ["Br", "4c", 0, 0.2293, 0.25], ["Br", "8f", 0, 0.0581, 0.6252], ["Br", "8f", 0, 0.3455, 0.5374]], "relaxed_in": "r²SCAN+rVV10", "before_relaxation": {"source": "a calculated one from the Alexandria database", "space_group": "Cmcm", "cell": {"a": 5.799, "b": 13.782, "c": 14.397}, "sites": [["Ca", "8f", 0, 0.1451, 0.058], ["In", "4c", 0, 0.4435, 0.25], ["Br", "4c", 0, 0.219, 0.25], ["Br", "8f", 0, 0.0515, 0.6229], ["Br", "8f", 0, 0.3353, 0.5366]]}}, "notes_on_the_results": {"notes": ["DFT reaches this structure both by itself and after a learned potential has taken the relaxation's first steps. No distortion of lower symmetry was looked for, except any that an order of spins or orbitals brings, so the crystal may be unstable against one.", "Through its 6 Br, Ca shares edges with 3 Ca, and corners with 3 Ca (Ca–Br–Ca 137 to 167°) and 5 In. Through its 5 Br, In shares edges with 2 In, and corners with 10 Ca.", "The CaBr₂ in the mixture lies 7 meV per atom below a measured form, which is in space group Pnnm (COD 4031227).", "No moments survive from a start with parallel spins.", "The band gap is indirect, from a point near k = (0.51, 0, 0) to Γ. The least direct gap lies at a point near k = (0.52, 0.01, 0). Here k is in the reciprocal axes of the conventional cell."], "on_the_method": {"known_error": "On compounds with a large volume per atom in our tests, it missed measured formation enthalpies by 0.06 eV per atom and volumes by 1.7% on average. Its competing phases and elements may have used any of our builds. Put on one zero, their energies agreed within 0.13 meV per atom in nine of ten, but about one magnetic run in fifty ended in another state."}}, "run_times": {"relaxation_and_ground_state": ["The learned potential PET-MAD, first guess at the structure, which DFT may not use (16 atoms): 10 s on 4 vCPUs (AMD EPYC).", "r²SCAN+rVV10 single point, 2 runs (16 atoms, 16 k-points, spin-polarised): 23 to 30 s each on 4 vCPUs (Intel Xeon).", "r²SCAN+rVV10 single point (16 atoms, 80 k-points): 6 s on 16 vCPUs (AMD EPYC).", "r²SCAN+rVV10 relaxation (16 atoms, 16 k-points, 5 steps): 10 s on 16 vCPUs (Intel Xeon).", "r²SCAN+rVV10 relaxation (16 atoms, 12 k-points, 6 steps): 28 s on 4 vCPUs (Intel Xeon).", "r²SCAN+rVV10 single point with band energies, 3 runs (16 atoms, 16 k-points): from 7 s (bands at 67 k-points) to 21 s (bands at 42 k-points) on 16 vCPUs, summing to 42 s.", "Together these used 22 vCPU-minutes."]}}